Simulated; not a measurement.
{"formula": "LaPaTe4", "space_group": "P2_1/m", "property": "relaxed structure and formation energy", "method": {"name": "r²SCAN+rVV10", "program": "dft", "known_error": "On compounds of Pa to Cm in our tests, with or without rVV10, it missed over 50 measured formation enthalpies by 0.07 to 0.08 eV per atom and 147 volumes by 2.2% on average. Its competing phases and elements may have used any of our builds. Put on one zero, their energies agreed within 0.13 meV per atom in nine of ten, but about one magnetic run in fifty ended in another state."}, "notes": ["A learned potential took the relaxation's first steps, and DFT finished it. No distortion of lower symmetry was looked for, except any that an order of spins or orbitals brings, so the crystal may be unstable against one.", "The values with spin–orbit coupling rest on a further run, with no atom moved and the spins started along c. All the others leave it out. With Pa to Cm we haven't tested the coupling's effect on the formation energy against measurement, and it can differ much between functionals and between programs.", "The hull is built from a list of measured and predicted phases of these elements, in the same method. Most of those were relaxed by a learned potential and then loosely by DFT, which in a few left the potential's cell as it was.", "In our tests the cohesive energies of Th to Cm missed by up to 1 eV per atom.", "The states at the Fermi level are averaged over about 0.1 eV.", "A label such as Te1 counts that element's sites, in the structure's order.", "Our list of phases has no other structure of this formula, so none was compared.", "Few compounds of Pa have been made, so a missing competing phase is likelier than usual.", "A partly filled 5f shell has several states in r²SCAN, and a calculation can end in one that is up to 0.1 eV per atom above the lowest, with another gap and another ranking of the magnetic orders. In our tests, r²SCAN's volumes for metals with moments on uranium, plutonium or americium ran from 6% too small to 15% too large.", "Protactinium has no stable isotope, so this crystal is radioactive.", "r²SCAN+rVV10 can give a metal moments that are too large, or that the real one lacks, and can choose the wrong order."], "caution": "Some of these results are doubtful; see the notes after them.", "values": {"formation_energy_eV_per_atom": -1.322, "energy_above_hull_meV_per_atom": 32, "cohesive_energy_eV_per_atom": 4.84, "band_gap_eV": 0.0, "states_at_fermi_level_per_eV_per_atom": 0.23, "unenhanced_sommerfeld_coefficient_mJ_per_K2_per_mol_of_atoms": 0.54, "density_g_per_cm3": 7.54, "volume_Å3_per_atom": 32.31, "magnetic_order": "antiferromagnetic", "kind_of_order_is_decided_in_this_method": false, "net_moment_μB_per_formula_unit": 0.0, "formation_energy_with_spin_orbit_eV_per_atom": -1.316, "band_gap_with_spin_orbit_eV": 0.0, "states_at_fermi_level_with_spin_orbit_per_eV_per_atom": 0.35, "dimensions_of_bonding": 3, "is_polar": false, "nearest_neighbours_Å": {"Pa–Te": 3.07, "Te–Te": 3.1, "La–Te": 3.19}, "neighbours": {"La": "8 Te at 3.19 to 3.36 Å", "Pa": "8 Te at 3.07 to 3.29 Å", "Te1": "3 Pa (1 at 3.09 and 2 at 3.29 Å) and 1 La at 3.21 Å", "Te2": "1 Pa at 3.07 Å and 3 La (1 at 3.19 and 2 at 3.31 Å)", "Te3": "2 Te at 3.10 and 3.13 Å, 2 Pa at 3.21 and 3.22 Å and 2 La at 3.35 and 3.36 Å"}, "lowest_mixture_of_other_formulas": [{"formula": "La2PaTe5", "space_group": "Pnma", "share_of_atoms": 0.667, "formation_energy_eV_per_atom": -1.59, "structure_is_from": "Alexandria"}, {"formula": "PaTe3", "space_group": "P2_1/m", "share_of_atoms": 0.333, "formation_energy_eV_per_atom": -0.881, "structure_is_by_analogy": true}], "energy_above_that_mixture_meV_per_atom": 32}, "structure": {"cell": {"a": 7.347, "b": 6.229, "c": 8.886, "beta": 107.57}, "sites": [["La", "2e", 0.2384, 0.25, 0.4343], ["Pa", "2e", 0.2348, 0.25, 0.9338], ["Te", "2e", 0.9175, 0.25, 0.0966], ["Te", "2e", 0.9222, 0.25, 0.6141], ["Te", "4f", 0.4971, 0.5012, 0.7618]], "relaxed_in": "r²SCAN+rVV10", "before_relaxation": {"source": "a calculated one from the Alexandria database", "space_group": "P2_1/m", "cell": {"a": 7.349, "b": 6.216, "c": 8.877, "beta": 107.47}, "sites": [["La", "2e", 0.2379, 0.25, 0.4331], ["Pa", "2e", 0.2374, 0.25, 0.9353], ["Te", "2e", 0.9153, 0.25, 0.0939], ["Te", "2e", 0.9233, 0.25, 0.6169], ["Te", "4f", 0.4961, 0.5012, 0.7627]]}}, "notes_on_the_results": {"notes": ["Through its 8 Te, La shares faces with 2 Pa, edges with 4 La and 2 Pa, and corners with 2 La and 4 Pa. Through its 8 Te, Pa shares faces with 2 La, edges with 2 La and 4 Pa, and corners with 4 La and 2 Pa.", "The formation energy is relative to double hcp La, tetragonal Pa and trigonal Te.", "The moments on protactinium are the spins alone, without the orbital moment, which opposes the spin and is usually as large or larger. The real moments on protactinium, and their order, may be quite different, and in many such metals they vanish.", "The magnetic order is undecided, since the lowest states are too close to rank with confidence.", "Its electrons could fill whole bands, but these overlap the next by at least 0.85 eV. DFT can miss strong correlation in the 5f bands of protactinium, so the real states at the Fermi level may be quite different."]}, "run_times": {"relaxation_and_ground_state": ["The learned potential PET-MAD, first guess at the structure, which DFT may not use (12 atoms): 13 s on 4 vCPUs (AMD EPYC).", "r²SCAN+rVV10 single point (12 atoms, 24 k-points, spin-polarised): 29 s on 4 vCPUs (Intel Xeon).", "r²SCAN+rVV10 single point, 18 runs: from 8 s (12 atoms, 120 k-points, light settings) to 1.8 min (24 atoms, 120 k-points, spin-polarised) on 16 vCPUs (Intel Xeon), summing to 14 min.", "r²SCAN+rVV10 relaxation, 3 runs (spin-polarised): from 47 s (12 atoms, 100 k-points, 5 steps) to 3.6 min (24 atoms, 120 k-points, 5 steps) on 16 vCPUs (Intel Xeon), summing to 6.1 min.", "r²SCAN+rVV10 single point with band energies (24 atoms, 120 k-points, bands at 106 k-points, spin-polarised): 4.9 min on 16 vCPUs (Intel Xeon).", "r²SCAN+rVV10 single point with density of states (24 atoms, 24 k-points, 192-point k-mesh for the density of states, spin-polarised): 45 s on 16 vCPUs (Intel Xeon).", "r²SCAN+rVV10+SOC single point with density of states (24 atoms, 24 k-points, 192-point k-mesh for the density of states): 3.9 min on 16 vCPUs (Intel Xeon).", "Together these used 7.9 vCPU-hours."]}}